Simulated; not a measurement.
{"formula": "ZrTiGe2Te2", "space_group": "P4mm", "property": "relaxed structure and formation energy", "method": {"name": "r²SCAN+rVV10", "program": "dft", "known_error": "On layered crystals in our tests, it missed measured formation enthalpies by 0.08 eV per atom and volumes by 1.9% on average. Its competing phases and elements may have used one too. Put on one zero, their energies agreed within 0.13 meV per atom in nine of ten, but about one magnetic run in fifty ended in another state."}, "notes": ["A learned potential took the relaxation's first steps, and DFT finished it. No distortion of lower symmetry was looked for, except any that an order of spins or orbitals brings, so the crystal may be unstable against one.", "The values with spin–orbit coupling rest on a further run, with no atom moved. All the others leave it out.", "The hull is built from a list of measured and predicted phases of these elements, in the same method. Most of those were relaxed by a learned potential and then loosely by DFT, which in a few left the potential's cell as it was.", "In our tests the cohesive energies of 22 transition metals missed by 0.4 eV per atom on average, and a compound carries its elements' errors in proportion.", "The states at the Fermi level are averaged over about 0.1 eV.", "A label such as Te1 counts that element's sites, in the structure's order.", "Our list of phases has no other structure of this formula, so none was compared."], "values": {"formation_energy_eV_per_atom": -0.773, "energy_above_hull_meV_per_atom": 9, "cohesive_energy_eV_per_atom": 4.78, "band_gap_eV": 0.0, "states_at_fermi_level_per_eV_per_atom": 0.22, "unenhanced_sommerfeld_coefficient_mJ_per_K2_per_mol_of_atoms": 0.52, "density_g_per_cm3": 6.83, "volume_Å3_per_atom": 21.85, "magnetic_order": "none", "formation_energy_with_spin_orbit_eV_per_atom": -0.77, "band_gap_with_spin_orbit_eV": 0.0, "states_at_fermi_level_with_spin_orbit_per_eV_per_atom": 0.22, "dimensions_of_bonding": 2, "is_polar": true, "nearest_neighbours_Å": {"Ge–Ge": 2.61, "Ti–Ge": 2.73, "Zr–Ge": 2.86, "Ti–Te": 2.88, "Zr–Te": 2.93}, "neighbours": {"Zr": "4 Ge at 2.86 Å, 4 Te at 2.93 Å and 4 Zr at 3.70 Å", "Ti": "4 Ge at 2.73 Å and 4 Te at 2.88 Å", "Ge": "4 Ge at 2.61 Å, 2 Ti at 2.73 Å and 2 Zr at 2.86 Å", "Te1": "4 Ti at 2.88 Å", "Te2": "4 Zr at 2.93 Å"}, "shortest_distances_of_other_pairs_Å": {"Ti–Ti": 3.7}, "lowest_mixture_of_other_formulas": [{"formula": "ZrGeTe", "space_group": "P4/nmm", "share_of_atoms": 0.5, "formation_energy_eV_per_atom": -0.918, "structure_is_from": "the Materials Project"}, {"formula": "TiGeTe", "space_group": "P4/nmm", "share_of_atoms": 0.5, "formation_energy_eV_per_atom": -0.646, "structure_is_by_analogy": true}], "energy_above_that_mixture_meV_per_atom": 9}, "structure": {"cell": {"a": 3.697, "c": 9.589}, "sites": [["Zr", "1a", 0, 0, 0], ["Ti", "1b", 0.5, 0.5, 0.4372], ["Ge", "2c", 0.5, 0, 0.2271], ["Te", "1a", 0, 0, 0.5621], ["Te", "1b", 0.5, 0.5, 0.8617]], "relaxed_in": "r²SCAN+rVV10", "before_relaxation": {"source": "a calculated one from the Open Quantum Materials Database", "space_group": "P4mm", "cell": {"a": 3.743, "c": 9.26}, "sites": [["Zr", "1a", 0, 0, 0], ["Ti", "1b", 0.5, 0.5, 0.4546], ["Ge", "2c", 0.5, 0, 0.236], ["Te", "1a", 0, 0, 0.5787], ["Te", "1b", 0.5, 0.5, 0.8615]]}}, "notes_on_the_results": {"notes": ["Through its 4 Te, Zr shares edges with 4 Zr, and corners with 4 Zr (Zr–Te–Zr 126°). Through its 4 Te, Ti shares edges with 4 Ti, and corners with 4 Ti (Ti–Te–Ti 131°). That count leaves out Ge.", "The strongest bonds, judged by their lengths, form layers, and the shortest contact between those is Te–Te at 3.88 Å.", "The formation energy is relative to ω-Zr (lower in r²SCAN+rVV10 than its usual form), ω-Ti (lower in r²SCAN+rVV10 than its usual form), diamond Ge and trigonal Te.", "No lower state came from starting with parallel or opposed spins.", "It has no gap, as the valence and conduction bands overlap, by at least 0.40 eV.", "With spin–orbit coupling it has no gap, as the valence and conduction bands overlap by at least 0.37 eV. Without it there is none, as they overlap by at least 0.40 eV. The two overlaps come from different k-points, so a change in them needn't all be the coupling's."]}, "run_times": {"relaxation_and_ground_state": ["The learned potential PET-MAD, first guess at the structure, which DFT may not use (6 atoms): 19 s on 4 vCPUs (AMD EPYC).", "r²SCAN+rVV10 single point, 9 runs: from 7 s (6 atoms, 256 k-points, light settings) to 34 s (12 atoms, 128 k-points, spin-polarised, light settings) on 4 vCPUs (AMD EPYC), summing to 2.7 min.", "r²SCAN+rVV10 single point (12 atoms, 128 k-points, spin-polarised, light settings): 17 s on 16 vCPUs (AMD EPYC).", "r²SCAN+rVV10 relaxation (6 atoms, 294 k-points, 7 steps): 32 s on 4 vCPUs (AMD EPYC).", "r²SCAN+rVV10 relaxation (6 atoms, 726 k-points, 7 steps): 18 s on 16 vCPUs (AMD EPYC).", "r²SCAN+rVV10 single point with band energies, 3 runs (6 atoms, 324 k-points): from 10 s (bands at 35 k-points) to 30 s (bands at 164 k-points) on 4 vCPUs (AMD EPYC), summing to 53 s.", "r²SCAN+rVV10 single point with band energies (6 atoms, 324 k-points, bands at 547 k-points): 18 s on 16 vCPUs (AMD EPYC).", "r²SCAN+rVV10 single point with density of states (6 atoms, 128 k-points, 1,024-point k-mesh for the density of states): 20 s on 4 vCPUs (AMD EPYC).", "r²SCAN+rVV10+SOC single point with density of states (6 atoms, 128 k-points, 1,024-point k-mesh for the density of states): 23 s on 16 vCPUs (AMD EPYC).", "r²SCAN+rVV10+SOC single point with band energies (6 atoms, 128 k-points, bands at 13 k-points): 26 s on 4 vCPUs (AMD EPYC).", "Together these used 41 vCPU-minutes."]}}